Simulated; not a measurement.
{"material": "amorphous SiO₂/largely crystalline HfO₂ with an oxide layer of 50% La and 50% U", "family": "dipole layers between amorphous silica and largely crystalline hafnia", "design": {"dopant": "U", "codopant": "La", "share": 50}, "added_cations_1e14_per_cm2": {"La": 3.63, "U": 3.63}, "method": "Learned potentials made this structure. NEP89 quenched the two films, and PET-MAD relaxed them, and then, with every mass set to 25 u, melted the middle of the stack at 5000 K, held it at 3200 K for 4.5 ps, cooled it to 1400 K in 9 ps and then to 100 K, and relaxed it. r²SCAN at 500 eV (PAW, Γ point, dipole correction) then relaxed it for up to 12 steps, towards 0.12 eV/Å. Atoms tagged 0 stayed where the potentials put them, and those tagged 2 moved as one body. The undoped stacks' and crystalline oxides' values were calculated beforehand in the DFT code, with the same PAW files. A threshold shift is the vacuum step of a blank, which is the same stack with a layer of HfO₂, less this stack's.", "check_against_measurements": "This method missed its check: for six elements, differences between mean shifts were 0.32 V off, where 0.25 was allowed and predicting no change gives 0.44. That supports a large change's direction, and not its size. The other quantities are unchecked. No measured shift was compared for U.", "limits": "There is no silicon channel, gate metal or fixed charge, and the layer was put at the interface by hand. The potentials have no explicit long-range electrostatics. PET-MAD's energies favour large dipoles more than r²SCAN's do, so it probably exaggerates differences between layers. The slab's free faces can set its gap. The melt's height is fixed by an assumed volume for each oxide, which the added thickness mostly repeats.", "note": "This is one small glass. Its step scatters from glass to glass by 0.6 to 1.2 V, depending on the layer, so only the mean of many is a prediction. A state's shares are as the DFT code divides it among the atoms, and another division would give other shares.", "zero_of_the_shifts": "The blank only adds HfO₂ to HfO₂, which should shift nothing, yet its vacuum step lies 0.26 ± 0.05 V from that of the stack with no layer, for an unknown cause. So the zero of these shifts is unsure by about that much, and those from the blank were mostly more negative than the measured ones.", "threshold_shift_of_all_cells_V": {"mean": -0.339, "standard_error": 0.064, "cells": 125, "mean_from_the_stack_with_no_layer": -0.081}, "r2SCAN": {"vacuum_step_hafnia_less_silica_eV": -2.081, "slab_gap_eV": 1.597, "highest_filled_state_shares": {"O": 0.94, "Si": 0.0, "Hf": 0.04, "U": 0.01, "La": 0.01}, "lowest_empty_state_shares": {"O": 0.12, "Si": 0.0, "Hf": 0.0, "U": 0.88, "La": 0.0}, "threshold_shift_V": 0.401, "largest_force_left_eV_per_angstrom": 0.108, "dopants": {"La": {"effective_coordination_number": 5.6, "oxygen_bond_angstrom": 2.445, "share_of_its_oxygens_on_Si": 0.41, "share_of_its_oxygens_on_Hf": 0.32}, "U": {"effective_coordination_number": 4.01, "oxygen_bond_angstrom": 1.976, "share_of_its_oxygens_on_Si": 0.24, "share_of_its_oxygens_on_Hf": 0.35}}, "Si_O_Si_bridges": 41, "oxygens_on_one_Si": 14, "O_O_bonds": 0}, "structure_from_the_learned_potentials": {"cell_angstrom": [10.5, 10.5, 30.0], "elements": "O O Si O O Si O Si Si O O O Si O O O O O O O O O O Si O O O O O Si Si O Si Si O O O O Si O O O O Si Si O Si Si Si O O Si Si O Si O O O Si O O O Si O Si O O Si O O O Si O O Hf O O O Hf O Hf O O O O O O Hf O O Hf O O O O O Hf O Hf O Hf O Hf O Hf Hf O Hf Hf Hf O Hf O O Hf O O Hf O Hf O Hf O O O O O O O O Hf Hf O Hf O O O O Hf O Hf O O O O O O O U O O O U O La O O La U O O La La U O O O O O O", "tags": "10111001000001111011110001100110010111100010001010000010110100100001101012122121121112211211112112221122221222212121212211221221111211122221121211111111111111111111111111", "positions_angstrom": [[8.925, 9.762, 10.629], [4.267, 9.809, 8.77], [3.017, 1.401, 11.629], [10.414, 2.703, 12.99], [3.612, 10.497, 14.636], [1.011, 0.326, 6.722], [6.202, 9.382, 6.849], [7.537, 1.8, 17.956], [4.406, 6.244, 7.191], [1.91, 1.123, 5.621], [3.037, 5.492, 7.582], [6.726, 3.792, 5.162], [10.164, 8.204, 6.61], [1.239, 6.562, 9.794], [5.588, 9.016, 13.457], [8.101, 1.693, 19.547], [8.931, 3.991, 11.091], [7.624, 4.59, 7.58], [2.152, 9.215, 10.329], [5.076, 4.306, 12.726], [0.74, 4.857, 11.666], [2.994, 1.188, 10.026], [8.337, 10.475, 7.84], [10.288, 6.881, 9.151], [7.386, 8.302, 8.888], [1.848, 4.025, 9.327], [7.417, 7.335, 14.267], [5.408, 3.419, 7.443], [9.9, 5.67, 8.145], [1.814, 9.342, 11.906], [4.268, 9.877, 13.294], [10.489, 1.35, 7.428], [3.357, 1.663, 6.148], [1.752, 5.19, 10.46], [8.288, 2.269, 6.508], [2.67, 4.915, 13.804], [3.144, 8.8, 12.742], [7.196, 4.78, 15.221], [8.174, 8.384, 10.35], [9.252, 4.658, 5.658], [2.946, 2.609, 7.429], [0.332, 9.541, 5.997], [0.582, 8.664, 12.611], [2.288, 4.052, 7.757], [7.985, 3.82, 6.19], [8.599, 2.178, 9.144], [7.89, 2.902, 10.452], [4.647, 9.438, 7.229], [2.804, 10.258, 9.272], [0.233, 6.815, 5.975], [1.908, 10.267, 7.947], [6.268, 4.406, 8.433], [8.918, 1.454, 7.746], [4.84, 5.424, 5.825], [9.973, 4.124, 12.331], [10.433, 8.205, 8.224], [4.351, 0.653, 12.263], [6.595, 3.745, 9.862], [7.622, 9.087, 7.503], [9.194, 7.104, 10.296], [4.16, 0.255, 6.376], [5.475, 5.844, 8.4], [7.119, 8.492, 13.191], [4.175, 7.852, 6.981], [10.364, 5.351, 6.613], [8.543, 8.26, 6.45], [1.026, 4.237, 6.756], [3.52, 4.409, 12.494], [3.168, 5.39, 11.223], [4.233, 2.712, 5.232], [7.562, 1.917, 11.681], [5.255, 3.833, 5.847], [8.064, 9.705, 13.726], [6.642, 0.714, 24.778], [6.798, 2.671, 20.748], [6.645, 4.213, 24.788], [1.391, 0.711, 24.779], [8.498, 9.672, 19.612], [2.686, 9.454, 24.41], [0.194, 7.712, 21.26], [6.45, 5.98, 20.622], [9.412, 2.461, 23.019], [5.552, 7.688, 21.278], [8.441, 8.693, 17.043], [5.505, 2.597, 19.24], [9.083, 7.713, 24.831], [6.69, 5.96, 22.826], [4.063, 4.066, 19.359], [0.892, 0.784, 17.495], [6.687, 9.463, 22.821], [1.223, 6.018, 20.679], [0.429, 0.739, 20.884], [9.474, 4.983, 13.615], [5.457, 9.281, 19.177], [6.691, 2.47, 22.824], [7.83, 7.367, 20.136], [9.169, 4.402, 18.544], [1.439, 5.957, 22.826], [2.689, 2.457, 24.412], [6.643, 7.714, 24.78], [6.744, 9.248, 20.612], [5.149, 5.852, 19.129], [7.938, 9.46, 24.405], [4.159, 9.456, 23.019], [0.025, 0.711, 23.305], [7.939, 2.459, 24.409], [1.994, 8.793, 16.118], [7.939, 5.96, 24.412], [2.687, 5.955, 24.414], [0.024, 7.71, 23.306], [3.832, 7.707, 24.837], [4.523, 0.658, 19.234], [3.837, 4.206, 24.838], [5.714, 8.559, 16.461], [5.273, 7.708, 23.309], [3.303, 6.401, 15.917], [4.161, 5.958, 23.026], [9.923, 0.577, 18.991], [1.39, 7.707, 24.782], [0.028, 4.211, 23.309], [0.159, 4.248, 21.246], [1.583, 9.205, 20.619], [9.083, 0.708, 24.83], [9.41, 9.461, 23.013], [2.46, 7.468, 19.925], [3.831, 0.702, 24.832], [1.441, 2.467, 22.825], [2.583, 4.481, 20.627], [3.597, 10.463, 17.553], [3.194, 10.22, 20.386], [3.208, 4.342, 15.796], [5.278, 4.21, 23.313], [0.449, 0.617, 14.819], [1.338, 2.686, 20.592], [3.016, 2.196, 19.571], [4.164, 2.46, 23.025], [1.437, 9.458, 22.823], [9.087, 4.208, 24.832], [5.273, 0.708, 23.306], [0.368, 9.193, 18.968], [9.238, 7.792, 18.785], [1.394, 4.21, 24.787], [8.434, 6.134, 17.661], [9.411, 5.96, 23.022], [9.91, 4.22, 16.435], [1.721, 2.765, 15.703], [5.863, 0.71, 21.056], [8.781, 0.985, 17.214], [7.128, 9.818, 16.079], [7.855, 4.412, 20.176], [3.075, 4.482, 17.766], [5.441, 4.202, 21.23], [8.601, 5.928, 15.399], [7.68, 3.345, 17.607], [6.262, 2.83, 13.884], [6.229, 0.623, 15.118], [1.735, 0.494, 12.154], [1.789, 7.197, 14.338], [10.264, 2.505, 15.321], [10.486, 2.763, 19.059], [7.197, 8.078, 11.632], [3.915, 7.686, 17.826], [9.479, 0.458, 12.422], [2.197, 0.269, 16.128], [4.703, 3.251, 15.473], [6.306, 0.791, 17.738], [10.158, 6.964, 15.463], [8.525, 2.101, 14.745], [10.43, 6.04, 19.126], [2.937, 2.908, 12.091]]}, "structure_after_r2SCAN": {"cell_angstrom": [10.5, 10.5, 30.0], "elements": "O O Si O O Si O Si Si O O O Si O O O O O O O O O O Si O O O O O Si Si O Si Si O O O O Si O O O O Si Si O Si Si Si O O Si Si O Si O O O Si O O O Si O Si O O Si O O O Si O O Hf O O O Hf O Hf O O O O O O Hf O O Hf O O O O O Hf O Hf O Hf O Hf O Hf Hf O Hf Hf Hf O Hf O O Hf O O Hf O Hf O Hf O O O O O O O O Hf Hf O Hf O O O O Hf O Hf O O O O O O O U O O O U O La O O La U O O La La U O O O O O O", "tags": "10111001000001111011110001100110010111100010001010000010110100100001101012122121121112211211112112221122221222212121212211221221111211122221121211111111111111111111111111", "positions_angstrom": [[8.946, 9.697, 10.578], [4.267, 9.809, 8.77], [3.001, 1.308, 11.645], [10.441, 2.535, 12.794], [3.516, 10.371, 14.648], [1.011, 0.326, 6.722], [6.202, 9.382, 6.849], [7.193, 1.617, 17.842], [4.406, 6.244, 7.191], [1.91, 1.123, 5.621], [3.037, 5.492, 7.582], [6.726, 3.792, 5.162], [10.164, 8.204, 6.61], [1.236, 6.561, 9.803], [5.518, 8.882, 13.485], [7.774, 1.499, 19.425], [8.835, 3.97, 11.146], [7.624, 4.59, 7.58], [2.155, 9.159, 10.297], [5.058, 4.295, 12.687], [0.688, 4.837, 11.63], [2.978, 1.146, 10.043], [8.337, 10.475, 7.84], [10.288, 6.881, 9.151], [7.386, 8.302, 8.888], [1.808, 3.998, 9.313], [7.316, 7.06, 14.065], [5.408, 3.419, 7.443], [9.9, 5.67, 8.145], [1.787, 9.255, 11.862], [4.193, 9.751, 13.317], [10.489, 1.35, 7.428], [3.357, 1.663, 6.148], [1.721, 5.165, 10.429], [8.288, 2.269, 6.508], [2.596, 4.828, 13.716], [3.085, 8.682, 12.722], [7.116, 4.606, 15.126], [8.159, 8.338, 10.324], [9.252, 4.658, 5.658], [2.946, 2.609, 7.429], [0.332, 9.541, 5.997], [0.533, 8.567, 12.522], [2.288, 4.052, 7.757], [7.985, 3.82, 6.19], [8.599, 2.178, 9.144], [7.847, 2.859, 10.442], [4.647, 9.438, 7.229], [2.8, 10.231, 9.263], [0.233, 6.815, 5.975], [1.908, 10.267, 7.947], [6.268, 4.406, 8.433], [8.918, 1.454, 7.746], [4.84, 5.424, 5.825], [9.98, 4.008, 12.279], [10.433, 8.205, 8.224], [4.322, 0.537, 12.295], [6.568, 3.716, 9.854], [7.622, 9.087, 7.503], [9.181, 7.062, 10.295], [4.16, 0.255, 6.376], [5.475, 5.844, 8.4], [7.027, 8.334, 13.133], [4.175, 7.852, 6.981], [10.364, 5.351, 6.613], [8.543, 8.26, 6.45], [1.026, 4.237, 6.756], [3.504, 4.346, 12.438], [3.14, 5.324, 11.181], [4.233, 2.712, 5.232], [7.504, 1.843, 11.639], [5.255, 3.833, 5.847], [7.989, 9.498, 13.746], [6.3, 0.521, 24.639], [6.475, 2.49, 20.623], [6.304, 4.02, 24.649], [1.049, 0.519, 24.64], [8.2, 9.48, 19.505], [2.345, 9.261, 24.271], [-0.16, 7.527, 21.103], [6.124, 5.79, 20.495], [9.071, 2.269, 22.88], [5.222, 7.494, 21.141], [8.171, 8.444, 16.938], [5.206, 2.419, 19.102], [8.742, 7.521, 24.692], [6.349, 5.767, 22.688], [3.747, 3.876, 19.234], [0.592, 0.688, 17.323], [6.345, 9.271, 22.682], [0.913, 5.836, 20.551], [0.106, 0.542, 20.749], [9.619, 4.675, 13.736], [5.162, 9.107, 19.063], [6.35, 2.277, 22.686], [7.493, 7.181, 20.008], [8.884, 4.184, 18.49], [1.097, 5.765, 22.688], [2.347, 2.265, 24.273], [6.301, 7.522, 24.641], [6.438, 9.043, 20.496], [4.828, 5.661, 18.999], [7.597, 9.267, 24.266], [3.817, 9.263, 22.88], [-0.317, 0.519, 23.166], [7.598, 2.267, 24.27], [1.72, 8.688, 15.9], [7.598, 5.768, 24.273], [2.346, 5.762, 24.275], [-0.318, 7.518, 23.167], [3.491, 7.515, 24.698], [4.212, 0.48, 19.151], [3.495, 4.013, 24.7], [5.5, 8.449, 16.353], [4.932, 7.515, 23.17], [3.132, 6.295, 15.84], [3.82, 5.765, 22.887], [9.609, 0.394, 18.85], [1.049, 7.514, 24.643], [-0.314, 4.018, 23.17], [-0.177, 4.056, 21.095], [1.253, 9.027, 20.491], [8.742, 0.515, 24.691], [9.069, 9.269, 22.874], [2.13, 7.291, 19.806], [3.49, 0.51, 24.693], [1.1, 2.275, 22.686], [2.256, 4.29, 20.489], [3.233, 10.212, 17.501], [2.87, 10.03, 20.281], [3.121, 4.254, 15.682], [4.936, 4.017, 23.174], [0.336, 0.546, 14.695], [1.024, 2.496, 20.476], [2.711, 2.005, 19.458], [3.822, 2.267, 22.886], [1.096, 9.266, 22.684], [8.745, 4.016, 24.693], [4.931, 0.515, 23.168], [0.072, 9.033, 18.806], [8.95, 7.604, 18.705], [1.053, 4.018, 24.648], [8.132, 5.926, 17.578], [9.07, 5.768, 22.884], [9.712, 4.061, 16.43], [1.603, 2.709, 15.508], [5.528, 0.523, 20.927], [8.407, 0.733, 17.102], [6.933, 9.684, 16.001], [7.528, 4.219, 20.078], [2.783, 4.255, 17.622], [5.101, 4.01, 21.093], [8.456, 5.803, 15.382], [7.419, 3.148, 17.488], [6.168, 2.719, 13.784], [6.157, 0.546, 15.001], [1.723, 0.393, 12.161], [1.589, 7.036, 14.21], [10.19, 2.543, 15.091], [10.174, 2.535, 18.951], [7.117, 8.067, 11.553], [3.686, 7.549, 17.742], [9.398, 0.306, 12.405], [1.955, 0.144, 16.021], [4.616, 3.163, 15.401], [5.951, 0.617, 17.607], [9.995, 6.852, 15.455], [8.483, 2.033, 14.559], [10.123, 5.84, 19.007], [2.958, 2.817, 12.108]]}, "run_times": ["melt and quench of 2 cells with the learned potential PET-MAD, 64 runs (170 atoms): 2,102 to 7,234 s each on 4 vCPUs (AMD EPYC, Intel Xeon).", "r²SCAN relaxation, 128 runs (170 atoms): 391 to 4,549 s each on 16 vCPUs (AMD EPYC, Intel Xeon).", "HSE06 single point, 4 runs (170 atoms): 601 to 2,364 s each on 16 vCPUs (AMD EPYC, Intel Xeon)."]}